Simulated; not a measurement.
{"formula": "MnHf4N5", "space_group": "I4/m", "property": "orbital make-up of the electronic states", "method": {"name": "r²SCAN, with Löwdin's projections of the states", "program": "our DFT code", "known_error": "In our tests on 61 crystals, our DFT code and VASP agreed within 0.05 eV on a centre and 1 point on a share nine times in ten, but another choice of orbitals often changes a share by 10 to 60% of itself, and typically moves a centre by 0.1 eV, or by 0.3 for an early metal's d and 0.7 for a metal's p."}, "notes": ["Our DFT code projects the states on free atoms' orbitals, made orthogonal by Löwdin's method, and our own script averages over energy, so counts and shares are approximate.", "A shell's centre is the mean energy of the middle 80% of its filled states, over all its element's atoms, and its marks are the means around their 10% and 90% points. Its count includes its share of the bonds, so a formally empty shell has one too.", "What a shell has below the lowest energy that is counted, as in the 2s bands of N, O and F, is left out, so its count can be short.", "Energies are from the Fermi level, and states are counted down to −12 eV. A shell may have gaps between its marks, so its centre is a mean and needn't be a level. Weight in a distant band can pull a mark far out, and the centre too.", "Densities of states are of both spins, and are converged to about 5%, except beside narrow peaks and in dips. Those at the Fermi level are averaged over about 0.1 eV, so beside a steep edge they take in its tail.", "The rest of the states lies in shells that aren't named, such as most elements' outer s, or in no orbital, as between the atoms. Most metals' empty p shells aren't projected on, so their neighbours' counts and shares take in part of that weight.", "These states are calculated without spin–orbit coupling, which would split Hf 5d.", "The remaining notes are on the crystal's structure and ground state.", "r²SCAN can give a metal moments that are too large, or that the real one lacks, and can choose the wrong order."], "caution": "The crystal's structure or ground state is in some doubt; see the notes after the results.", "structure": {"cell": {"a": 7.14, "c": 4.492}, "sites": [["Mn", "2a", 0, 0, 0], ["Hf", "8h", 0.2016, 0.3932, 0], ["N", "2b", 0, 0, 0.5], ["N", "8h", 0.0991, 0.6943, 0]], "relaxed_in": "r²SCAN", "starting_structure": "a calculated one from the Alexandria database"}, "values": {"filled_shells": {"Mn 3d": {"electrons_per_atom": 5.4, "centre_eV": -3.38, "lower_mark_eV": -5.9, "upper_mark_eV": -1.4}, "Hf 5d": {"electrons_per_atom": 2.3, "centre_eV": -4.91, "lower_mark_eV": -7.5, "upper_mark_eV": -0.8}, "N 2p": {"electrons_per_atom": 4.2, "centre_eV": -5.59, "lower_mark_eV": -7.4, "upper_mark_eV": -3.3}}, "states_at_the_fermi_level_per_eV_per_atom": 0.19, "mean_states_per_eV_per_atom_in_ranges_from_the_fermi_level": {"−1.5 to 0 eV": 0.23, "−0.3 to 0 eV": 0.17, "0 to 0.3 eV": 0.24, "0 to 1.5 eV": 0.33}, "shares_at_the_fermi_level_percent": {"Hf 5d": 68, "N 2p": 17, "Mn 3d": 11, "the rest": 4}, "states_at_the_fermi_level_per_eV_per_atom_of_its_element": {"Mn 3d": 0.2, "Hf 5d": 0.32, "N 2p": 0.065}}, "ground_state": {"method": "r²SCAN", "program": "our DFT code", "energy_above_hull_meV_per_atom": 21, "magnetic_order": "antiferromagnetic"}, "notes_on_the_results": {"notes": ["Within 1.5 eV of the Fermi level the density of states, per eV and atom and averaged over about 0.1 eV, is highest (0.50) at the lower end of that range. Within 1.5 eV of the Fermi level it is lowest (0.16) at −0.10 eV.", "The remaining notes are on the crystal's structure and ground state.", "The ground state's bands, in r²SCAN, touch or overlap only slightly, and that functional can close a real gap."]}, "run_times": {"this_property": ["Our DFT code, r²SCAN single point with density of states (40 atoms, 6×6×6 k-mesh, 10×10×10 k-mesh for the density of states, spin-polarised): 6.1 min on 16 vCPUs (AMD EPYC)."]}}